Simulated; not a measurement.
{"formula": "Y5PdTe4", "space_group": "I4/m", "property": "plasma frequency and Fermi velocity", "method": {"name": "r²SCAN+rVV10", "program": "The DFT code and BoltzTraP2 26.3.1", "known_error": "In our tests on 28 metals, its plasma frequencies missed the measured ones by 13% in the median and were mostly too high, most of all in the magnets Fe and FeSn, at 1.7 and 2.6 times the measured."}, "notes": ["BoltzTraP2 interpolated the bands from 282 irreducible k-points. The sums over the Fermi surface are at 300 K, without spin–orbit coupling. The plasma frequency is Drude's, unscreened. All electrons are taken to have one mean free path λ, which isn't calculated. Correlations that make electrons heavier are left out.", "These are the figures of the magnetic order that is given, and can change much with that order."], "caution": "The crystal's structure or ground state is in some doubt; see the notes after the results.", "structure": {"cell": {"a": 9.617, "c": 6.128}, "sites": [["Y", "2a", 0, 0, 0], ["Y", "8h", 0.2294, 0.4043, 0], ["Pd", "2b", 0, 0, 0.5], ["Te", "8h", 0.0889, 0.6923, 0]], "relaxed_in": "r²SCAN+rVV10", "starting_structure": "a calculated one from the Alexandria database"}, "values": {"plasma_frequency_eV": 1.88, "rms_fermi_velocity_1e5_m_per_s": 2.53, "resistivity_times_mean_free_path_1e-16_ohm_m2": 38.8, "lowest_plasma_frequency_eV": 1.59, "highest_plasma_frequency_eV": 2.01, "resistivity_times_mean_free_path_along_best_axis_1e-16_ohm_m2": 35.1, "resistivity_times_mean_free_path_along_worst_axis_1e-16_ohm_m2": 49.3, "spin_polarisation_of_current_percent": -28}, "ground_state": {"method": "r²SCAN+rVV10", "program": "dft", "energy_above_hull_meV_per_atom": 30, "magnetic_order": "ferromagnetic", "kind_of_order_is_decided_in_this_method": false}, "notes_on_the_results": {"notes": ["The plasma frequency is 2.01 eV in the ab plane and 1.59 along c, with a root mean square of 1.88.", "The resistivity times λ is 35.1 × 10⁻¹⁶ Ω m² in the ab plane and 49.3 along c, with a harmonic mean of 38.8.", "The mean plasma frequency is 1.13 eV for the majority spin and 1.50 eV for the minority spin, which add in squares. In these sums the two spins have 0.17 and 0.43 states per eV and atom, with root-mean-square velocities of 2.87 and 2.38 × 10⁵ m/s. With one relaxation time, the current's spin polarisation is 28%, in favour of the minority spin.", "The remaining notes are on the crystal's structure and ground state.", "The magnetic order is undecided, since the lowest states are too close to rank with confidence. DFT often gives a metal weak moments that the real one lacks, so this one's may not be real."]}, "run_times": {"this_property": ["r²SCAN+rVV10 single point with band energies, 5 runs (10 atoms, 320 k-points, spin-polarised): from 18 s (bands at 42 k-points) to 70 s (bands at 320 k-points) on 16 vCPUs (AMD EPYC), summing to 3.6 min.", "BoltzTraP2, band interpolation and Boltzmann transport, 3 runs (10 atoms, 10 bands): from 5 s (42 irreducible k-points) to 5 s (282 irreducible k-points) on 4 vCPUs (Intel Xeon), summing to 15 s.", "Together these used 58 vCPU-minutes."]}}